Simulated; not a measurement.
{"formula": "WFe3", "space_group": "Immm", "property": "magnetic ground state among collinear orders", "method": {"name": "r²SCAN", "program": "dft", "known_error": "On metals of V to Ni other than oxides and halides in our tests, it told rightly whether a magnet has a net moment or is an antiferromagnet in 82 of 96, made strong magnets' net moments 14% too large on average, and gave moments to 13 of 22 that have no magnetic order. Its competing phases and elements may have used any of our builds. Put on one zero, their energies agreed within 0.13 meV per atom in nine of ten, but about one magnetic run in fifty ended in another state."}, "notes": ["The moments are spins alone, and a site's is that within a sphere whose radius is about 0.4 of its atom's shortest bond.", "A label such as Fe1 counts that element's sites, in the structure's order.", "The values with spin–orbit coupling rest on a further run, with no atom moved and the spins started along c. All the others leave it out.", "The polarisation is averaged over about 0.1 eV.", "Moments that are too large can reverse the polarisation's sign, as they do in iron.", "r²SCAN puts the magnetic metals Cr, Fe and Co too low in energy beside many of their compounds, so one that has been made can seem unstable, most of all where that element is among its competing phases.", "In our tests r²SCAN made most magnetic metals' net moments too large, a few by over half. A weak moment can be several times too large, and even a large one may not be real."], "caution": "Some of these results are doubtful; see the notes after them.", "structure": {"cell": {"a": 2.972, "b": 4.109, "c": 8.201}, "sites": [["W", "2a", 0, 0, 0], ["Fe", "2c", 0.5, 0.5, 0], ["Fe", "4j", 0.5, 0, 0.2544]], "relaxed_in": "r²SCAN", "starting_structure": "a calculated one from the Alexandria database"}, "values": {"magnetic_order": "ferrimagnetic", "kind_of_order_is_decided_in_this_method": true, "net_moment_μB_per_formula_unit": 6.19, "magnetisation_T": 1.44, "site_moments_μB": {"W": -0.5, "Fe1": 2.31, "Fe2": 2.47}, "spin_polarisation_at_fermi_level_percent": 12, "with_spin_orbit": {"sizes_of_spin_moments_μB": {"W": 0.49, "Fe": {"from": 2.3, "to": 2.47}}, "net_spin_moment_μB_per_formula_unit": 6.2}, "without_it_on_the_same_k_points": {"sizes_of_spin_moments_μB": {"W": 0.5, "Fe": {"from": 2.31, "to": 2.47}}, "net_spin_moment_μB_per_formula_unit": 6.19}, "list_of_orders": [{"order": "parallel spins", "energy_meV_per_magnetic_atom": 0}, {"order": "spins opposed in none of the Fe1–Fe2 pairs at 2.50 Å, half of the Fe2–Fe2 pairs at 2.54 Å and half of the Fe1–Fe2 pairs at 2.93 Å", "energy_meV_per_magnetic_atom": 102}, {"order": "spins opposed in half of the Fe1–Fe2 pairs at 2.50 Å, none of the Fe2–Fe2 pairs at 2.54 Å and half of the Fe1–Fe2 pairs at 2.93 Å", "energy_meV_per_magnetic_atom": 149}, {"order": "spins opposed in all of the Fe1–Fe2 pairs at 2.50 Å, none of the Fe2–Fe2 pairs at 2.54 Å and all of the Fe1–Fe2 pairs at 2.93 Å", "energy_meV_per_magnetic_atom": 289}]}, "ground_state": {"method": "r²SCAN", "program": "dft", "energy_above_hull_meV_per_atom": 126}, "notes_on_the_results": {"notes": ["By their coarse meshes of k-points, the list's energies can be several meV off.", "This is the lowest state found from 19 collinear starts. The list's distances and energies, per Fe, are from rougher runs with fewer k-points, on the structure relaxed from parallel spins. With the two compared states relaxed and with the full k-points, the best other state whose large spins aren't parallel lies 94 meV per Fe higher. The list leaves out further states, from +248 up."]}}